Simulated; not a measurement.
{"formula": "LiSrPaSe4", "space_group": "Imma", "property": "relaxed structure and formation energy", "method": {"name": "r²SCAN+rVV10", "program": "dft", "known_error": "On compounds of Pa to Cm in our tests, with or without rVV10, it missed over 50 measured formation enthalpies by 0.07 to 0.08 eV per atom and 147 volumes by 2.2% on average. Its competing phases and elements may have used any of our builds. Put on one zero, their energies agreed within 0.13 meV per atom in nine of ten, but about one magnetic run in fifty ended in another state."}, "notes": ["A learned potential took the relaxation's first steps, and DFT finished it. No distortion of lower symmetry was looked for, except any that an order of spins or orbitals brings, so the crystal may be unstable against one.", "The values with spin–orbit coupling rest on a further run, with no atom moved. All the others leave it out. With Pa to Cm we haven't tested the coupling's effect on the formation energy against measurement, and it can differ much between functionals and between programs.", "The hull is built from a list of measured and predicted phases of these elements, in the same method. Most of those were relaxed by a learned potential and then loosely by DFT, which in a few left the potential's cell as it was.", "In our tests the cohesive energies of Th to Cm missed by up to 1 eV per atom.", "A label such as Se1 counts that element's sites, in the structure's order.", "The formation energy is relative to bcc Li, fcc Sr (ferromagnetic in r²SCAN+rVV10, unlike the real metal; the moments lower that metal by about 8 meV per Sr atom), tetragonal Pa and trigonal Se.", "Our list of phases has no other structure of this formula, so none was compared.", "Few compounds of Pa have been made, so a missing competing phase is likelier than usual.", "Protactinium has no stable isotope, so this crystal is radioactive.", "The gap in r²SCAN+rVV10 is typically 20 to 30% too narrow, by our tests.", "With spin–orbit coupling a gap in r²SCAN+rVV10 is usually too narrow, so it needn't be nearer the real one than the gap without."], "values": {"formation_energy_eV_per_atom": -1.711, "energy_above_hull_meV_per_atom": 44, "cohesive_energy_eV_per_atom": 4.74, "band_gap_eV": 1.56, "gap_is_direct": true, "least_direct_gap_eV": 1.56, "density_g_per_cm3": 5.57, "volume_Å3_per_atom": 27.34, "magnetic_order": "none", "formation_energy_with_spin_orbit_eV_per_atom": -1.72, "band_gap_with_spin_orbit_eV": 1.32, "least_direct_gap_with_spin_orbit_eV": 1.32, "dimensions_of_bonding": 3, "is_polar": false, "nearest_neighbours_Å": {"Pa–Se": 2.67, "Li–Se": 2.71, "Sr–Se": 2.98}, "neighbours": {"Li": "6 Se (2 at 2.71 and 4 at 2.93 Å) [LiSe₆ octahedron, angles 70 to 110°]", "Sr": "8 Se (6 at 2.98 to 3.21 and 2 at 3.72 Å)", "Pa": "6 Se (2 at 2.67 and 4 at 2.85 Å) [PaSe₆ octahedron, angles 74 to 106°]", "Se1": "1 Li at 2.71 Å, 2 Pa at 2.85 Å and 2 Sr at 3.06 and 3.72 Å", "Se2": "1 Pa at 2.67 Å, 2 Li at 2.93 Å and 2 Sr at 2.98 and 3.21 Å"}, "shortest_distances_of_other_pairs_Å": {"Li–Sr": 3.9, "Li–Pa": 3.96}, "lowest_mixture_of_other_formulas": [{"formula": "Li3PaSe4", "space_group": "P2/c", "share_of_atoms": 0.381, "formation_energy_eV_per_atom": -1.506, "structure_is_from": "Alexandria"}, {"formula": "Pa2Se5", "space_group": "C2/c", "share_of_atoms": 0.333, "formation_energy_eV_per_atom": -1.496, "structure_is_from": "Alexandria"}, {"formula": "SrSe", "space_group": "Fm-3m", "share_of_atoms": 0.286, "formation_energy_eV_per_atom": -2.388, "structure_is_from": "the Materials Project"}], "energy_above_that_mixture_meV_per_atom": 44}, "structure": {"cell": {"a": 8.942, "b": 9.488, "c": 9.022}, "sites": [["Li", "4a", 0, 0, 0], ["Sr", "4e", 0, 0.25, 0.6574], ["Pa", "4c", 0.25, 0.25, 0.25], ["Se", "8h", 0, 0.0687, 0.292], ["Se", "8i", 0.1889, 0.25, 0.9598]], "relaxed_in": "r²SCAN+rVV10", "before_relaxation": {"source": "a calculated one from the Alexandria database", "space_group": "Imma", "cell": {"a": 8.97, "b": 9.627, "c": 9.187}, "sites": [["Li", "4a", 0, 0, 0], ["Sr", "4e", 0, 0.25, 0.6637], ["Pa", "4c", 0.25, 0.25, 0.25], ["Se", "8h", 0, 0.0693, 0.2874], ["Se", "8i", 0.191, 0.25, 0.9626]]}}, "notes_on_the_results": {"notes": ["Through its 6 Se, Li shares faces with 2 Sr, edges with 2 Li and 4 Pa, and corners with 6 Sr. Through its 8 Se, Sr shares faces with 2 Li and 2 Pa, edges with 4 Sr, and corners with 6 Li and 6 Pa. Through its 6 Se, Pa shares faces with 2 Sr, edges with 4 Li and 2 Pa, and corners with 6 Sr.", "No moments survive from a start with parallel spins.", "The band gap is direct, at Γ. The valence bands are as high at a point near k = (0, 0, 0.19), to within 0.01 eV. Here k is in the reciprocal axes of the conventional cell."]}, "run_times": {"relaxation_and_ground_state": ["The learned potential PET-MAD, first guess at the structure, which DFT may not use (14 atoms): 15 s on 4 vCPUs (AMD EPYC).", "r²SCAN+rVV10 single point, 3 runs (14 atoms): from 18 s (3×3×3 k-mesh) to 35 s (96 k-points) on 4 vCPUs (Intel Xeon), summing to 80 s.", "r²SCAN+rVV10 relaxation (14 atoms, 3×3×3 k-mesh, 6 steps): 14 s on 16 vCPUs (Intel Xeon).", "r²SCAN+rVV10 single point with band energies (14 atoms, 3×3×3 k-mesh, bands at 54 k-points): 23 s on 16 vCPUs (Intel Xeon).", "r²SCAN+rVV10 single point with band energies (14 atoms, 3×3×3 k-mesh, bands at 11 k-points): 26 s on 4 vCPUs (Intel Xeon).", "r²SCAN+rVV10+SOC single point with band energies, 2 runs (14 atoms, 3×3×3 k-mesh): 11 s (bands at 10 k-points) and 16 s (with a search for the band edges over many further k-points) on 16 vCPUs.", "Together these used 25 vCPU-minutes."]}}